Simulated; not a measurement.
{"formula": "BiNiPtO6", "space_group": "P4_2nm", "property": "orbital make-up of the electronic states", "method": {"name": "r²SCAN+U (U = 2.4 eV on Ni), with Löwdin's projections of the states", "program": "our DFT code", "known_error": "In our tests on eleven compounds of Cr to Ni, VASP's U, which acts on other orbitals than our DFT code's, gave the d states 1 to 9 points more of the valence edge, in one made the lowest empty state another band's, and moved the d states' centre up by up to 0.4 eV and the anion's p down by up to 0.6 in the five where those were compared, while another choice of orbitals often changes a share by 10 to 60% of itself."}, "notes": ["Our DFT code projects the states on free atoms' orbitals, made orthogonal by Löwdin's method, and our own script averages over energy, so counts and shares are approximate.", "A shell's centre is the mean energy of the middle 80% of its filled states, over all its element's atoms, and its marks are the means around their 10% and 90% points. Its count includes its share of the bonds, so a formally empty shell has one too.", "What a shell has below the lowest energy that is counted, as in the 2s bands of N, O and F, is left out, so its count can be short.", "Energies are from the valence-band top, and states are counted down to −12 eV, or −17 for Bi 6s. A shell may have gaps between its marks, so its centre is a mean and needn't be a level. Weight in a distant band can pull a mark far out, and the centre too.", "The U lowers the filled states of the shell that it acts on and raises the empty ones, so these figures depend on its size.", "The shares of the highest filled and the lowest empty state are means over any states that are degenerate with them. Those within 0.3 eV can differ, since a flatter band nearby can outweigh that state.", "The rest of the states lies in shells that aren't named, such as most elements' outer s, or in no orbital, as between the atoms. Most metals' empty p shells aren't projected on, so their neighbours' counts and shares take in part of that weight.", "These states are calculated without spin–orbit coupling, which would split Bi 6p and Pt 5d.", "The remaining notes are on the crystal's structure and ground state.", "In our tests on oxides of divalent Mn or Ni, the gap in r²SCAN with a U was mostly too narrow, by up to 1.8 eV.", "r²SCAN+U can choose the wrong magnetic order, or give one to a crystal that really has none."], "caution": "The crystal's structure or ground state is in some doubt; see the notes after the results.", "structure": {"cell": {"a": 4.673, "c": 9.587}, "sites": [["Bi", "2a", 0, 0, 0], ["Ni", "2a", 0, 0, 0.3327], ["Pt", "2a", 0, 0, 0.6681], ["O", "4c", 0.182, 0.182, 0.5031], ["O", "4c", 0.195, 0.195, 0.8241], ["O", "4c", 0.2052, 0.2052, 0.1737]], "relaxed_in": "r²SCAN+U (U = 2.4 eV on Ni)", "starting_structure": "a calculated one from the Alexandria database"}, "values": {"filled_shells": {"Bi 6s": {"electrons_per_atom": 1.1, "centre_eV": -9.46, "lower_mark_eV": -10.3, "upper_mark_eV": -3.9}, "Bi 6p": {"electrons_per_atom": 1.1, "centre_eV": -4.89, "lower_mark_eV": -7.2, "upper_mark_eV": -1.8}, "Ni 3d": {"electrons_per_atom": 8.1, "centre_eV": -2.93, "lower_mark_eV": -5.6, "upper_mark_eV": -1.1}, "Pt 5d": {"electrons_per_atom": 7.3, "centre_eV": -4.63, "lower_mark_eV": -7.1, "upper_mark_eV": -0.8}, "O 2p": {"electrons_per_atom": 4.9, "centre_eV": -3.35, "lower_mark_eV": -6.7, "upper_mark_eV": -0.9}}, "shares_within_0.3_eV_of_the_valence_band_top_percent": {"O 2p": 63, "Pt 5d": 26, "Ni 3d": 7, "Bi 6p": 1, "the rest": 2}, "shares_within_0.3_eV_of_the_conduction_band_bottom_percent": {"O 2p": 62, "Pt 5d": 31, "Ni 3d": 5, "Bi 6p": 1, "the rest": 2}, "shares_of_the_highest_filled_state_percent": {"O 2p": 63, "Pt 5d": 29, "Ni 3d": 5, "Bi 6p": 1, "the rest": 2}, "shares_of_the_lowest_empty_state_percent": {"O 2p": 58, "Pt 5d": 31, "Ni 3d": 7, "Bi 6p": 2, "the rest": 2}}, "ground_state": {"method": "r²SCAN+U", "program": "our DFT code", "energy_above_hull_meV_per_atom": 62, "magnetic_order": "antiferromagnetic"}, "notes_on_the_results": {"notes": ["The remaining notes are on the crystal's structure and ground state.", "The electrons with a U may settle in several states, and this is the lowest that a search found in this cell.", "The ground state's band edges weren't searched for again with spin–orbit coupling, so its gap with that may be too wide."]}, "run_times": {"this_property": ["Our DFT code, r²SCAN+U single point with density of states (36 atoms, 6×6×6 k-mesh, 9×9×9 k-mesh for the density of states, spin-polarised): 2.6 min on 16 vCPUs (AMD EPYC)."]}}